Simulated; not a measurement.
{"formula": "ZnCo2F6", "space_group": "P-31m", "property": "Bader charges", "method": {"name": "r²SCAN+U (U = 2.3 eV on Co), with Bader's analysis of the density", "program": "our DFT code", "known_error": "In our tests on over 100 crystals, our DFT code's and VASP's mean charges of an element differed by 0.01 e in the median, and by about 0.3 e at most, in perchlorates, where our DFT code's match a calculation with all the electrons."}, "notes": ["A Bader charge is not an oxidation state: in a salt it's usually smaller, and in an alloy it also counts how the atoms share the space.", "Our own script averages the atoms' charges, and gives any maximum of the density on a bond between two like atoms of a non-metal or metalloid to those atoms.", "The remaining notes are on the crystal's structure and ground state.", "In our tests on five chlorides and bromides, the gap in r²SCAN with a U was up to 1.5 eV too narrow. We have tested no fluoride, whose gap may be several eV too narrow.", "r²SCAN+U can choose the wrong magnetic order, or give one to a crystal that really has none."], "structure": {"cell": {"a": 5.189, "c": 4.392}, "sites": [["Zn", "1a", 0, 0, 0], ["Co", "2d", "1/3", "2/3", 0.5], ["F", "6k", 0.3304, 0, 0.2562]], "relaxed_in": "r²SCAN+U (U = 2.3 eV on Co)", "starting_structure": "a calculated one from the Alexandria database"}, "values": {"mean_charges_e": {"Zn": 1.55, "Co": 1.54, "F": -0.77}, "mean_basin_volumes_Å3": {"Zn": 8.8, "Co": 9.1, "F": 12.6}}, "ground_state": {"method": "r²SCAN+U", "program": "our DFT code", "energy_above_hull_meV_per_atom": 34, "magnetic_order": "antiferromagnetic"}, "run_times": {"this_property": ["Our DFT code, r²SCAN+U single point with Bader charges (18 atoms, 245 k-points, spin-polarised): 24 s on 16 vCPUs (AMD EPYC)."]}}